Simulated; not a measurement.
{"formula": "SrSn2Cl6·5H2O", "space_group": "C2/c", "property": "effective masses", "method": {"name": "r²SCAN+rVV10 without spin–orbit coupling or phonons, as the bare bands' conductivity masses, averaged over each edge's carriers at 300 K", "program": "The DFT code and BoltzTraP2 26.3.1", "known_error": "We have no test on bands as narrow as its holes', whose masses depend strongly on the functional, and whose real carriers often hop as small polarons, while in our tests the electrons' masses of 12 semiconductors were 8% off HSE06's."}, "notes": ["A carrier's mass is the harmonic mean over directions.", "The distance to the next band is the least at one k-point, among the states within 0.1 eV of the edge.", "Spin–orbit coupling on its heavy atoms can change the masses markedly.", "Coordinates of k are in the reciprocal axes of the conventional cell.", "The remaining notes are on the crystal's structure and ground state.", "The gap in r²SCAN+rVV10 is typically 20 to 30% too narrow, by our tests."], "values": {"electron_mass_mₑ": 3.0, "electron_masses_by_direction_mₑ": {"at 2° from [10−1]": 2.1, "along b": 2.9, "at 25° from the normal to the ab plane": 5.4}, "electron_density_of_states_mass_mₑ": 3.9, "effective_density_of_conduction_states_at_300_K_per_cm3": 1.9e+20, "conduction_bottom_at": "zone-boundary point k = (0.5, 0.5, 0)", "distance_to_the_next_conduction_band_eV": 0.06, "hole_mass_mₑ": 6.5, "hole_masses_by_direction_mₑ": {"along [10−1]": 3.2, "along b": 11, "at 23° from the normal to the ab plane": 17}, "hole_density_of_states_mass_mₑ": 8.1, "effective_density_of_valence_states_at_300_K_per_cm3": 5.8e+20, "valence_top_at": "zone-boundary point k = (1, 0, 0)", "distance_to_the_next_valence_band_eV": 0.0}, "structure": {"cell": {"a": 14.737, "b": 11.898, "c": 8.95, "beta": 115.77}, "sites": [["Sr", "4e", 0, 0.0076, 0.25], ["Sn", "8f", 0.1331, 0.3954, 0.9806], ["O", "4e", 0, 0.218, 0.25], ["O", "8f", 0.0757, 0.0911, 0.5627], ["O", "8f", 0.1822, 0.0737, 0.3152], ["H", "8f", 0.0573, 0.2673, 0.2741], ["H", "8f", 0.0567, 0.1702, 0.5439], ["H", "8f", 0.1489, 0.0936, 0.6241], ["H", "8f", 0.1861, 0.117, 0.2259], ["H", "8f", 0.2226, 0.1152, 0.4157], ["Cl", "8f", 0.0576, 0.3668, 0.5935], ["Cl", "8f", 0.1416, 0.1739, 0.9634], ["Cl", "8f", 0.1909, 0.3592, 0.3004]], "relaxed_in": "r²SCAN+rVV10", "starting_structure": "a calculated one from the Materials Project"}, "ground_state": {"method": "r²SCAN+rVV10", "program": "dft", "energy_above_hull_meV_per_atom": 2, "magnetic_order": "none"}, "run_times": {"this_property": ["r²SCAN+rVV10 single point with band energies, 7 runs (48 atoms, 18 k-points): from 11 s (bands at 1 k-point) to 78 s (bands at 320 k-points) on 16 vCPUs (AMD EPYC), summing to 5.0 min.", "BoltzTraP2, band interpolation and Boltzmann transport (48 atoms, 10 bands, 452 irreducible k-points): 15 s on 4 vCPUs (AMD EPYC).", "Together these used 81 vCPU-minutes."]}}